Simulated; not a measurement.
{"title": "The residual resistivity of amorphous Ru60Al15O25", "composition, at.%": {"Ru": 60.0, "Al": 15.0, "O": 25.0}, "series": ["The residual resistivity of amorphous Ru–Al–O with Ru:Al about 4:1", "The residual resistivity of amorphous Ru–Al–O with about 25 at.% O"], "method": "The Kubo–Greenwood formula, summed by our own script on the levels and velocities of plane-wave PAW DFT in VASP 6.6.1, in r²SCAN, PBEsol and LDA, all on structures that PBEsol relaxed at 520 eV on 2×2×2 k-points. Each method has one self-consistent run on each cell, on 8 other inequivalent k-points, at 400 eV, with a Gaussian smearing of 0.1 eV and the PBE PAW datasets O, Al and Ru. The runs have no spin, and no moments were tried. A periodic cell conducts perfectly by itself, so each one's conductivity, as a mean over directions, was summed with an added scattering rate η of 0.1 to 0.5 eV (a Lorentzian's half width), and fitted to 1/(ρ + aη) + cη. The result is the cells' mean ρ, and the extrapolation is our own. The atoms are at rest, so it leaves out phonons, as well as grain boundaries, surfaces, spin–orbit coupling and localisation beyond the cell.", "structures found by": "Three glasses of 140 atoms in a cube were quenched on the learned potential PET-MAD-XS, which has no spin, with every mass set to 40 u. Each random packing was held at 4200 K for 4 ps, cooled to 1260 K at a fixed volume, in 20 ps, and then further at zero pressure. The learned potential PET-MAD relaxed its atoms, and PBEsol then relaxed those and its volume. That is a far faster quench than any real one, and a deposited film may be less dense, differently ordered, partly crystalline or of several phases.", "our tests": "We haven't tested the size of the glass's cell, or the speed of its quench.", "lab check": "This method missed its lab check on glasses. r²SCAN (or PBEsol, for one with moments) was off by a factor of 1.5 on average, where our limit for passing is 1.35, against the measured resistivities of 14 amorphous alloys of transition metals with Si, Al or N. It was too low for 12 of them, and sevenfold too low for the richest in Si. It also put two of Ti with Si in the wrong order, among three pairs that differ only in composition. All were of two elements, only one had N, and none had Cu, Ru, Rh, Ir, B, C, O or two transition metals.", "doubts": ["Some of these results are doubtful; see the notes after them."], "results": {"r²SCAN": {"the residual resistivity, in µΩ·cm": 195, "the same from each cell alone, µΩ·cm": [191, 198, 195], "the same from η of 0.2 to 0.6 eV, µΩ·cm": 190, "states at the Fermi level, per eV and atom": 0.62}, "PBEsol": {"the residual resistivity, in µΩ·cm": 189, "the same from each cell alone, µΩ·cm": [185, 192, 189], "the same from η of 0.2 to 0.6 eV, µΩ·cm": 184, "states at the Fermi level, per eV and atom": 0.66}, "LDA": {"the residual resistivity, in µΩ·cm": 188, "the same from each cell alone, µΩ·cm": [184, 190, 189], "the same from η of 0.2 to 0.6 eV, µΩ·cm": 183, "states at the Fermi level, per eV and atom": 0.66}}, "the methods' range, as % of their mean": 4, "each element's rough share of the states at the Fermi level within the atoms' spheres, in r²SCAN, %": {"Ru": 98, "Al": 0, "O": 2}, "the relaxed cells, in PBEsol": {"density, g/cm³": 8.83, "shortest and typical distance from an atom of the first element to the nearest of the second, Å": {"Al–Al": [2.58, 2.8], "Al–O": [1.72, 1.78], "Al–Ru": [2.45, 2.92], "O–O": [2.38, 2.52], "O–Ru": [1.93, 2.16], "Ru–Ru": [2.32, 2.48]}}, "the first cell": {"vectors, Å": [[12.15, 0.0, 0.0], [0.0, 12.15, 0.0], [0.0, 0.0, 12.15]], "atoms, Å": [["O", 8.96, 1.63, 3.4], ["O", 10.36, 3.17, 7.69], ["O", 5.84, 0.28, 6.16], ["O", 6.92, 11.4, 8.27], ["O", 5.21, 4.89, 4.59], ["O", 5.58, 11.54, 3.39], ["O", 8.94, 0.77, 6.47], ["O", 8.08, 5.72, 5.72], ["O", 10.42, 5.7, 6.59], ["O", 9.85, 8.1, 5.72], ["O", 4.51, 2.45, 7.36], ["O", 8.28, 10.24, 6.38], ["O", 10.28, 11.14, 4.76], ["O", 4.7, 9.03, 3.96], ["O", 10.75, 10.64, 7.36], ["O", 7.55, 7.83, 7.15], ["O", 5.28, 6.59, 2.6], ["O", 4.12, 1.33, 4.78], ["O", 6.53, 2.51, 5.19], ["O", 5.81, 4.86, 7.08], ["O", 9.13, 6.8, 8.62], ["O", 7.64, 12.01, 4.56], ["O", 5.62, 9.69, 6.55], ["O", 7.67, 7.13, 2.75], ["O", 6.2, 9.19, 1.83], ["O", 4.24, 11.92, 8.13], ["O", 7.32, 9.25, 4.18], ["O", 8.38, 10.9, 2.07], ["O", 5.97, 7.46, 5.24], ["O", 8.81, 9.56, 9.14], ["O", 7.41, 4.44, 3.11], ["O", 8.95, 3.26, 5.34], ["O", 7.41, 2.64, 7.8], ["O", 9.92, 5.69, 3.72], ["O", 6.4, 1.9, 2.85], ["Al", 9.31, 0.48, 4.71], ["Al", 8.6, 5.65, 2.45], ["Al", 5.35, 10.5, 8.15], ["Al", 9.93, 9.86, 5.97], ["Al", 8.95, 2.45, 6.94], ["Al", 6.2, 8.05, 3.36], ["Al", 7.46, 11.82, 6.56], ["Al", 4.1, 10.61, 3.36], ["Al", 7.12, 8.97, 5.9], ["Al", 7.77, 8.07, 8.87], ["Al", 7.79, 10.98, 9.73], ["Al", 6.32, 5.79, 5.65], ["Al", 4.49, 8.47, 5.78], ["Al", 9.63, 4.85, 5.27], ["Al", 7.71, 2.85, 3.9], ["Al", 5.62, 4.75, 2.85], ["Al", 9.02, 6.85, 6.78], ["Al", 4.21, 0.79, 6.65], ["Al", 7.16, 10.76, 3.33], ["Al", 5.9, 0.9, 4.41], ["Al", 6.04, 3.09, 6.78], ["Ru", 10.15, 7.17, 0.63], ["Ru", 1.13, 5.4, 7.61], ["Ru", 7.49, 7.82, 0.82], ["Ru", 0.47, 3.1, 1.03], ["Ru", 12.11, 2.55, 10.61], ["Ru", 8.78, 8.73, 11.14], ["Ru", 7.85, 2.97, 0.35], ["Ru", 10.85, 10.39, 9.33], ["Ru", 0.78, 7.12, 11.27], ["Ru", 11.48, 4.27, 3.24], ["Ru", 11.37, 10.41, 3.16], ["Ru", 12.11, 7.53, 8.69], ["Ru", 1.97, 5.2, 0.33], ["Ru", 5.85, 5.1, 9.13], ["Ru", 3.24, 7.95, 11.31], ["Ru", 11.1, 4.48, 9.02], ["Ru", 4.21, 4.13, 0.86], ["Ru", 1.24, 9.45, 9.71], ["Ru", 0.55, 0.59, 2.64], ["Ru", 12.15, 8.72, 1.61], ["Ru", 11.78, 11.17, 0.83], ["Ru", 3.51, 12.03, 1.08], ["Ru", 0.39, 9.56, 7.17], ["Ru", 10.16, 3.92, 1.07], ["Ru", 1.78, 10.37, 2.44], ["Ru", 6.18, 4.55, 11.64], ["Ru", 1.94, 10.32, 12.03], ["Ru", 1.28, 0.86, 0.26], ["Ru", 10.83, 7.66, 3.5], ["Ru", 5.51, 11.91, 11.64], ["Ru", 0.52, 11.95, 10.27], ["Ru", 8.43, 5.11, 9.58], ["Ru", 1.8, 4.32, 2.85], ["Ru", 9.65, 3.14, 10.74], ["Ru", 0.58, 8.97, 4.69], ["Ru", 1.0, 6.54, 3.98], ["Ru", 2.34, 7.02, 9.14], ["Ru", 3.92, 5.59, 10.62], ["Ru", 2.75, 8.31, 3.93], ["Ru", 2.38, 10.42, 5.79], ["Ru", 4.43, 9.66, 0.68], ["Ru", 0.1, 2.81, 7.21], ["Ru", 0.92, 4.45, 5.36], ["Ru", 10.31, 0.86, 9.8], ["Ru", 5.16, 2.15, 11.12], ["Ru", 7.97, 0.87, 11.39], ["Ru", 3.19, 5.46, 4.99], ["Ru", 11.61, 4.94, 11.48], ["Ru", 8.57, 5.41, 11.95], ["Ru", 1.48, 4.57, 9.96], ["Ru", 2.23, 7.94, 1.37], ["Ru", 2.61, 3.38, 7.0], ["Ru", 3.77, 5.59, 7.64], ["Ru", 9.84, 11.27, 11.5], ["Ru", 2.48, 0.23, 4.12], ["Ru", 3.3, 6.14, 2.47], ["Ru", 2.15, 7.39, 6.4], ["Ru", 3.03, 9.14, 7.93], ["Ru", 4.8, 7.73, 9.28], ["Ru", 0.07, 2.19, 4.67], ["Ru", 3.88, 3.36, 9.3], ["Ru", 6.14, 9.2, 11.01], ["Ru", 10.74, 1.42, 0.26], ["Ru", 2.57, 2.86, 11.47], ["Ru", 2.52, 2.69, 4.52], ["Ru", 2.26, 11.47, 8.45], ["Ru", 0.08, 6.21, 1.64], ["Ru", 7.29, 2.97, 9.83], ["Ru", 11.34, 9.06, 11.43], ["Ru", 9.66, 9.52, 1.34], ["Ru", 1.74, 1.9, 9.01], ["Ru", 10.43, 6.84, 10.22], ["Ru", 7.58, 10.79, 0.27], ["Ru", 5.15, 1.77, 1.39], ["Ru", 11.81, 7.15, 6.19], ["Ru", 3.79, 10.12, 10.24], ["Ru", 5.02, 6.68, 0.54], ["Ru", 3.1, 0.4, 10.7], ["Ru", 6.75, 6.85, 10.73], ["Ru", 11.94, 0.09, 7.81], ["Ru", 1.69, 0.99, 6.47], ["Ru", 0.24, 11.61, 5.2], ["Ru", 10.71, 2.05, 2.71], ["Ru", 2.78, 2.12, 1.99]]}, "notes_on_the_results": {"doubts": ["Its elements have begun to part, on the scale of the whole cell, so the value may depend on the cell's size."]}, "run_times": ["melting and quenching, on the learned potential PET-MAD-XS, 3 runs (140 atoms): 1,305 to 1,360 s each on 4 vCPUs (AMD EPYC).", "relaxations with the learned potential PET-MAD, and not DFT, 3 runs (140 atoms): 30 to 65 s each on 4 vCPUs (AMD EPYC).", "PBEsol relaxation, in VASP, 9 runs (140 atoms): 298 to 3,499 s each on 32 vCPUs (AMD EPYC, Intel Xeon).", "r²SCAN single point with optical matrix elements, in VASP, 3 runs (140 atoms): 799 to 1,341 s each on 32 vCPUs (AMD EPYC, Intel Xeon).", "PBEsol single point with optical matrix elements, in VASP, 3 runs (140 atoms): 666 to 845 s each on 32 vCPUs (AMD EPYC, Intel Xeon).", "LDA single point with optical matrix elements, in VASP, 3 runs (140 atoms): 508 to 795 s each on 32 vCPUs (AMD EPYC)."]}